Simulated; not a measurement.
{"formula": "Pb9(ClO4)2F16", "space_group": "R-3", "property": "band gap under pressure", "method": {"name": "r²SCAN+rVV10, from cells of slightly less and more volume with the shape and atoms relaxed, at 0 K", "program": "dft", "known_error": "In our tests of r²SCAN on nine mostly stiff crystals without moments, the gap's dE/d ln V was on average 1.0 eV from the measured one and its dE/dP 7 meV per GPa, though a soft crystal's error per GPa can be many times that."}, "notes": ["Its molecules, chains or layers are only weakly bound to one another, so the modulus, and any slope per GPa, is rough.", "The slopes leave out spin–orbit coupling, which can change them.", "The remaining notes are on the crystal's structure and ground state.", "The gap of a halide in r²SCAN+rVV10 is typically 25 to 35% too narrow, by our tests.", "With spin–orbit coupling a gap in r²SCAN+rVV10 is usually too narrow, so it needn't be nearer the real one than the gap without."], "caution": "Some of these results are doubtful; see the notes after them.", "values": {"gap_slope_with_pressure_meV_per_GPa": null, "gap_slope_with_log_volume_eV": null, "least_direct_gap_slope_with_log_volume_eV": null, "hydrostatic_bulk_modulus_GPa": 47.1}, "structure": {"cell": {"a": 7.328, "c": 36.784}, "sites": [["Pb", "3a", 0, 0, 0], ["Pb", "6c", 0, 0, 0.3419], ["Pb", "18f", 0.0088, 0.36, 0.4181], ["Cl", "6c", 0, 0, 0.1584], ["O", "6c", 0, 0, 0.198], ["O", "18f", 0.0359, 0.8337, 0.1454], ["F", "6c", 0, 0, 0.068], ["F", "6c", 0, 0, 0.2732], ["F", "18f", 0.0058, 0.2374, 0.5986], ["F", "18f", 0.0068, 0.3563, 0.3549]], "relaxed_in": "r²SCAN+rVV10", "starting_structure": "a measured one from the Crystallography Open Database"}, "ground_state": {"method": "r²SCAN+rVV10", "program": "dft", "energy_above_hull_meV_per_atom": 43, "band_gap_eV": 5.23, "band_gap_with_spin_orbit_eV": 4.89, "magnetic_order": "none"}, "notes_on_the_results": {"notes": ["With 2% less and more volume (steps of 0.02 in ln V), and the shape and atoms relaxed, the pressure changes by +1.00 and −0.88 GPa, which is a bulk modulus of 47.1 GPa. Each 1% of volume changes a by 0.30% and c by 0.39%.", "The r²SCAN+rVV10 gap changes by −57 meV when squeezed and by +43 meV when stretched. Those make no single slope. The squeezed side alone gives a dE/d ln V of 2.84 eV and the stretched side 2.16, and neither counts as a result.", "The least direct gap changes by −37 meV when squeezed and by +14 meV when stretched. Those make no single slope. The squeezed side alone gives a dE/d ln V of 1.87 eV and the stretched side 0.68, and neither counts as a result.", "The remaining notes are on the crystal's structure and ground state.", "The ground state's band edges weren't searched for again with spin–orbit coupling, so its gap with that may be too wide."]}, "run_times": {"this_property": ["r²SCAN+rVV10 relaxation in a fixed cell, 5 runs (35 atoms, 75 k-points): from 11 s (1 step) to 67 s (4 steps) on 16 vCPUs, summing to 2.5 min.", "r²SCAN+rVV10 single point with band energies, 3 runs (35 atoms, 25 k-points, bands at 9 k-points): 9 to 12 s each on 16 vCPUs, summing to 30 s.", "Together these used 49 vCPU-minutes."]}}